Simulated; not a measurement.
{"formula": "NaTl2CuTe2", "space_group": "Ibam", "property": "orbital make-up of the electronic states", "method": {"name": "r²SCAN+rVV10, with Löwdin's projections of the states", "program": "our DFT code", "known_error": "In our tests on 61 crystals, our DFT code and VASP agreed within 0.05 eV on a centre and 1 point on a share nine times in ten, but another choice of orbitals often changes a share by 10 to 60% of itself, and typically moves a centre by 0.1 eV, or by 0.3 for an early metal's d and 0.7 for a metal's p."}, "notes": ["Our DFT code projects the states on free atoms' orbitals, made orthogonal by Löwdin's method, and our own script averages over energy, so counts and shares are approximate.", "A shell's centre is the mean energy of the middle 80% of its filled states, over all its element's atoms, and its marks are the means around their 10% and 90% points. Its count includes its share of the bonds, so a formally empty shell has one too.", "Energies are from the valence-band top, and states are counted down to −12 eV, or −17 for Tl 6s, Tl 6p, Te 5s and Te 5p. A shell may have gaps between its marks, so its centre is a mean and needn't be a level. Weight in a distant band can pull a mark far out, and the centre too.", "The shares of the highest filled and the lowest empty state are means over any states that are degenerate with them. Those within 0.3 eV can differ, since a flatter band nearby can outweigh that state.", "The rest of the states lies in shells that aren't named, such as most elements' outer s, or in no orbital, as between the atoms. Most metals' empty p shells aren't projected on, so their neighbours' counts and shares take in part of that weight.", "These states are calculated without spin–orbit coupling, which would split Te 5p and Tl 6p.", "The remaining notes are on the crystal's structure and ground state.", "r²SCAN+rVV10 puts Cu's and Ag's filled d levels too high, so such a compound's gap is typically 0.6 to 1.1 eV too narrow, and can close.", "With spin–orbit coupling a gap in r²SCAN+rVV10 is usually too narrow, so it needn't be nearer the real one than the gap without."], "values": {"filled_shells": {"Tl 6s": {"electrons_per_atom": 1.9, "centre_eV": -5.2, "lower_mark_eV": -6.3, "upper_mark_eV": -1.4}, "Tl 6p": {"electrons_per_atom": 1.2, "centre_eV": null, "lower_mark_eV": null, "upper_mark_eV": -0.7}, "Cu 3d": {"electrons_per_atom": 9.8, "centre_eV": -1.81, "lower_mark_eV": -2.8, "upper_mark_eV": -0.7}, "Te 5s": {"electrons_per_atom": 1.8, "centre_eV": -10.84, "lower_mark_eV": -11.7, "upper_mark_eV": -7.9}, "Te 5p": {"electrons_per_atom": 4.6, "centre_eV": -2.2, "lower_mark_eV": -4.8, "upper_mark_eV": -0.4}}, "shares_within_0.3_eV_of_the_valence_band_top_percent": {"Te 5p": 57, "Cu 3d": 26, "Tl 6s": 8, "Tl 6p": 6, "Te 5s": 1, "the rest": 3}, "shares_within_0.3_eV_of_the_conduction_band_bottom_percent": {"Tl 6p": 67, "Te 5s": 11, "Te 5p": 7, "Tl 6s": 1, "Cu 3d": 1, "the rest": 12}, "shares_of_the_highest_filled_state_percent": {"Te 5p": 65, "Cu 3d": 26, "Tl 6s": 5, "Tl 6p": 1, "Te 5s": 1, "the rest": 2}, "shares_of_the_lowest_empty_state_percent": {"Tl 6p": 68, "Te 5s": 18, "Te 5p": 2, "Tl 6s": 1, "the rest": 11}}, "structure": {"cell": {"a": 6.968, "b": 14.555, "c": 6.796}, "sites": [["Na", "4a", 0, 0, 0.25], ["Tl", "8j", 0.2466, 0.3348, 0], ["Cu", "4b", 0.5, 0, 0.25], ["Te", "8j", 0.2077, 0.6043, 0]], "relaxed_in": "r²SCAN+rVV10", "starting_structure": "a calculated one from the Alexandria database"}, "ground_state": {"method": "r²SCAN+rVV10", "program": "our DFT code", "energy_above_hull_meV_per_atom": 72, "magnetic_order": "none"}, "notes_on_the_results": {"notes": ["Part of Tl 6p lies far down, among the s bands, which pull its lower mark down to −10.5 eV, and can pull its centre too, which comes out at −3.37 eV, so neither is given as a value."]}, "run_times": {"this_property": ["Our DFT code, r²SCAN+rVV10 single point with density of states (12 atoms, 4×4×4 k-mesh, 9×9×9 k-mesh for the density of states): 42 s on 16 vCPUs (Intel Xeon)."]}}